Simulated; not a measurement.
{"material": "amorphous Zr₀.₉Er₀.₁O₁.₉₅ on 4H-SiC", "family": "amorphous insulators on GaN and silicon carbide", "design": {"channel": "4H-SiC", "host": "Zr", "guest": "Er", "share": 0.1, "nitrogen": 0}, "what": "one periodic stack of amorphous Zr₀.₉Er₀.₁O₁.₉₅ and 4H-SiC(0001), with two interfaces", "formula": "Er4Zr31C120H24O80Si120", "method": "Quenched from the melt with the learned potential PET-MAD, and partly relaxed in r²SCAN (our DFT code) with the channel's inner planes held. The barriers use this stack's line-up, HSE06 edges for the channel, and dielectric-dependent PBE0 edges for the vibrating glass. The channel is two mirrored halves, whose backs are capped with hydrogen and face each other across a gap.", "check_against_measurements": {"summary": "Barriers for holes were compared with 18 photoemission values from three groups, mostly of simple oxides on GaN. A change of insulator within one group's values was 0.63 eV off, against 1.03 eV for predicting no change, but among the metal oxides alone it was hardly better than predicting no change. Barriers for electrons failed the same check (1.6 eV off, no better than no change), and oxynitrides, the interface's own dipole and the other properties are unchecked.", "properties": {"barrier for holes": {"bar": "missed, with an error in a change of 0.63 eV, where 0.5 was allowed and predicting no change gives 1.03", "least_change_taken_as_resolved": "0.65 eV"}}, "failed": {"barrier for electrons": "an error in a change of 1.63 eV, against a bar of 0.50 and 1.60 for predicting no change"}}, "known_limit": "Against 12 measured cases on GaN and SiC, ten of this method's conduction edges were within about 0.8 eV, as often high as low. MgO's was about 3 eV too low, and that of an oxide of Al and Ti 1.5 eV too high. So a change in the barrier for electrons between insulators was no better than predicting none. Where our DFT code holds a lanthanide's 4f shell in the core, it uses pslibrary's PAW files with an added f projector. That projector was set by agreement with VASP, so a repeat in VASP isn't wholly independent.", "caveats": ["The learned potential treated Er as Y. DFT has Er with its 4f shell in the core, so the edges leave out any 4f levels.", "By our own rule, a cell is partly crystallised if its cations' strongest Bragg peak is over half a perfect crystal's. Glassy ones have 0.15 to 0.4 of it, and some lie between.", "The hybrid's gaps of these glasses can miss those of real films by about 2 eV either way. Silica's is 9.9 eV against a measured 8.9 (Afanas'ev and Stesmans, 2000), and MgO's barriers on GaN are 2.3 eV for holes and 0.1 for electrons, against a measured 1.2 and 2.8 (Supardan and colleagues, 2019)."], "quench_ps": 13.8, "partly_crystallised": false, "strongest_bragg_peak_of_the_cations": 0.343, "barriers_ev": {"electrons": 0.176, "holes": 2.234}, "r2scan_gap_at_one_k_point_ev": 2.344, "largest_force_left_ev_angstrom": 0.061, "structure_from_learned_potential": {"lattice_angstrom": [[9.228, 5.328, 0.0], [-9.228, 5.328, 0.0], [0.0, 0.0, 45.649]], "sites_fractional": [["Si", 0.9993, 0.5044, 0.6003], ["Si", 0.168, 0.839, 0.601], ["Si", 0.9957, 0.0017, 0.6011], ["Si", 0.1661, 0.3369, 0.5999], ["Si", 0.3312, 0.6724, 0.5992], ["Si", 0.3328, 0.1697, 0.6002], ["Si", 0.5007, 0.5021, 0.5995], ["Si", 0.6623, 0.8341, 0.5989], ["Si", 0.4989, 0.0043, 0.6004], ["Si", 0.6667, 0.3376, 0.6009], ["Si", 0.8328, 0.6712, 0.6009], ["Si", 0.8328, 0.1727, 0.6011], ["C", 0.164, 0.6703, 0.5863], ["C", 0.333, 0.0038, 0.5863], ["C", 0.1635, 0.1682, 0.5872], ["C", 0.3325, 0.5035, 0.5867], ["C", 0.4983, 0.837, 0.5862], ["C", 0.5002, 0.335, 0.5863], ["C", 0.6666, 0.6691, 0.5861], ["C", 0.8311, 0.0038, 0.587], ["C", 0.6668, 0.1706, 0.5872], ["C", 0.8331, 0.5044, 0.5871], ["C", 0.9998, 0.8375, 0.5875], ["C", 0.9999, 0.3373, 0.5867], ["Si", 0.1659, 0.6673, 0.5452], ["Si", 0.3333, 0.0006, 0.5453], ["Si", 0.1658, 0.1665, 0.5454], ["Si", 0.333, 0.5004, 0.5452], ["Si", 0.4996, 0.834, 0.545], ["Si", 0.5003, 0.3333, 0.5452], ["Si", 0.6668, 0.6668, 0.545], ["Si", 0.8331, 0.0009, 0.5454], ["Si", 0.6666, 0.1673, 0.5456], ["Si", 0.8333, 0.5009, 0.5455], ["Si", 0.0001, 0.8342, 0.5457], ["Si", 0.9999, 0.334, 0.5453], ["C", 0.1667, 0.5, 0.5315], ["C", 0.3333, 0.8333, 0.5315], ["C", 0.1667, 1.0, 0.5315], ["C", 0.3333, 0.3333, 0.5315], ["C", 0.5, 0.6667, 0.5315], ["C", 0.5, 0.1667, 0.5315], ["C", 0.6667, 0.5, 0.5315], ["C", 0.8333, 0.8333, 0.5315], ["C", 0.6667, 1.0, 0.5315], ["C", 0.8333, 0.3333, 0.5315], ["C", 0.0, 0.6667, 0.5315], ["C", 0.0, 0.1667, 0.5315], ["Si", 0.1667, 0.5, 0.49], ["Si", 0.3333, 0.8333, 0.49], ["Si", 0.1667, 1.0, 0.49], ["Si", 0.3333, 0.3333, 0.49], ["Si", 0.5, 0.6667, 0.49], ["Si", 0.5, 0.1667, 0.49], ["Si", 0.6667, 0.5, 0.49], ["Si", 0.8333, 0.8333, 0.49], ["Si", 0.6667, 1.0, 0.49], ["Si", 0.8333, 0.3333, 0.49], ["Si", 0.0, 0.6667, 0.49], ["Si", 0.0, 0.1667, 0.49], ["C", 0.1667, 0.6667, 0.4762], ["C", 0.3333, 0.0, 0.4762], ["C", 0.1667, 0.1667, 0.4762], ["C", 0.3333, 0.5, 0.4762], ["C", 0.5, 0.8333, 0.4762], ["C", 0.5, 0.3333, 0.4762], ["C", 0.6667, 0.6667, 0.4762], ["C", 0.8333, 0.0, 0.4762], ["C", 0.6667, 0.1667, 0.4762], ["C", 0.8333, 0.5, 0.4762], ["C", 0.0, 0.8333, 0.4762], ["C", 0.0, 0.3333, 0.4762], ["Si", 0.1667, 0.6667, 0.4348], ["Si", 0.3333, 0.0, 0.4348], ["Si", 0.1667, 0.1667, 0.4348], ["Si", 0.3333, 0.5, 0.4348], ["Si", 0.5, 0.8333, 0.4348], ["Si", 0.5, 0.3333, 0.4348], ["Si", 0.6667, 0.6667, 0.4348], ["Si", 0.8333, 0.0, 0.4348], ["Si", 0.6667, 0.1667, 0.4348], ["Si", 0.8333, 0.5, 0.4348], ["Si", 0.0, 0.8333, 0.4348], ["Si", 0.0, 0.3333, 0.4348], ["C", 1.0, 0.5, 0.4212], ["C", 0.1667, 0.8333, 0.4212], ["C", 0.0, 0.0, 0.4212], ["C", 0.1667, 0.3333, 0.4212], ["C", 0.3333, 0.6667, 0.4212], ["C", 0.3333, 0.1667, 0.4212], ["C", 0.5, 0.5, 0.4212], ["C", 0.6667, 0.8333, 0.4212], ["C", 0.5, 1.0, 0.4212], ["C", 0.6667, 0.3333, 0.4212], ["C", 0.8333, 0.6667, 0.4212], ["C", 0.8333, 0.1667, 0.4212], ["Si", 1.0, 0.5, 0.3797], ["Si", 0.1667, 0.8333, 0.3797], ["Si", 0.0, 0.0, 0.3797], ["Si", 0.1667, 0.3333, 0.3797], ["Si", 0.3333, 0.6667, 0.3797], ["Si", 0.3333, 0.1667, 0.3797], ["Si", 0.5, 0.5, 0.3797], ["Si", 0.6667, 0.8333, 0.3797], ["Si", 0.5, 1.0, 0.3797], ["Si", 0.6667, 0.3333, 0.3797], ["Si", 0.8333, 0.6667, 0.3797], ["Si", 0.8333, 0.1667, 0.3797], ["C", 0.1667, 0.6667, 0.3659], ["C", 0.3333, 0.0, 0.3659], ["C", 0.1667, 0.1667, 0.3659], ["C", 0.3333, 0.5, 0.3659], ["C", 0.5, 0.8333, 0.3659], ["C", 0.5, 0.3333, 0.3659], ["C", 0.6667, 0.6667, 0.3659], ["C", 0.8333, 0.0, 0.3659], ["C", 0.6667, 0.1667, 0.3659], ["C", 0.8333, 0.5, 0.3659], ["C", 0.0, 0.8333, 0.3659], ["C", 0.0, 0.3333, 0.3659], ["H", 0.1667, 0.6667, 0.3424], ["H", 0.3333, 0.0, 0.3424], ["H", 0.1667, 0.1667, 0.3424], ["H", 0.3333, 0.5, 0.3424], ["H", 0.5, 0.8333, 0.3424], ["H", 0.5, 0.3333, 0.3424], ["H", 0.6667, 0.6667, 0.3424], ["H", 0.8333, 0.0, 0.3424], ["H", 0.6667, 0.1667, 0.3424], ["H", 0.8333, 0.5, 0.3424], ["H", 0.0, 0.8333, 0.3424], ["H", 0.0, 0.3333, 0.3424], ["Si", 0.0011, 0.5021, 0.9982], ["Si", 0.1671, 0.8359, 0.9989], ["Si", 0.0019, 0.0038, 0.0003], ["Si", 0.1729, 0.3397, 0.999], ["Si", 0.3356, 0.6697, 0.9997], ["Si", 0.3346, 0.1661, 0.0003], ["Si", 0.5047, 0.5026, 0.9981], ["Si", 0.6665, 0.8338, 0.0003], ["Si", 0.5018, 0.0021, 0.0003], ["Si", 0.667, 0.335, 0.9999], ["Si", 0.8381, 0.6716, 0.9986], ["Si", 0.8363, 0.1677, 0.0005], ["C", 0.166, 0.668, 0.0127], ["C", 0.3335, 0.0001, 0.0138], ["C", 0.1691, 0.1704, 0.0133], ["C", 0.3385, 0.503, 0.0132], ["C", 0.5015, 0.8357, 0.0139], ["C", 0.5006, 0.3348, 0.0131], ["C", 0.6694, 0.6674, 0.0128], ["C", 0.8345, 0.001, 0.0141], ["C", 0.6696, 0.1694, 0.0136], ["C", 0.8353, 0.5025, 0.0127], ["C", 0.002, 0.8369, 0.0133], ["C", 0.0037, 0.3371, 0.0125], ["Si", 0.1661, 0.6667, 0.0546], ["Si", 0.333, 0.9996, 0.0551], ["Si", 0.1671, 0.1675, 0.055], ["Si", 0.3345, 0.5004, 0.0547], ["Si", 0.5002, 0.8337, 0.0551], ["Si", 0.4999, 0.3338, 0.0549], ["Si", 0.667, 0.6664, 0.0547], ["Si", 0.8334, 1.0, 0.0553], ["Si", 0.6672, 0.1671, 0.0551], ["Si", 0.834, 0.5007, 0.0546], ["Si", 0.0002, 0.8338, 0.0549], ["Si", 0.001, 0.3346, 0.0547], ["C", 0.1667, 0.5, 0.0688], ["C", 0.3333, 0.8333, 0.0688], ["C", 0.1667, 1.0, 0.0688], ["C", 0.3333, 0.3333, 0.0688], ["C", 0.5, 0.6667, 0.0688], ["C", 0.5, 0.1667, 0.0688], ["C", 0.6667, 0.5, 0.0688], ["C", 0.8333, 0.8333, 0.0688], ["C", 0.6667, 1.0, 0.0688], ["C", 0.8333, 0.3333, 0.0688], ["C", 0.0, 0.6667, 0.0688], ["C", 0.0, 0.1667, 0.0688], ["Si", 0.1667, 0.5, 0.1103], ["Si", 0.3333, 0.8333, 0.1103], ["Si", 0.1667, 1.0, 0.1103], ["Si", 0.3333, 0.3333, 0.1103], ["Si", 0.5, 0.6667, 0.1103], ["Si", 0.5, 0.1667, 0.1103], ["Si", 0.6667, 0.5, 0.1103], ["Si", 0.8333, 0.8333, 0.1103], ["Si", 0.6667, 1.0, 0.1103], ["Si", 0.8333, 0.3333, 0.1103], ["Si", 0.0, 0.6667, 0.1103], ["Si", 0.0, 0.1667, 0.1103], ["C", 0.1667, 0.6667, 0.1241], ["C", 0.3333, 0.0, 0.1241], ["C", 0.1667, 0.1667, 0.1241], ["C", 0.3333, 0.5, 0.1241], ["C", 0.5, 0.8333, 0.1241], ["C", 0.5, 0.3333, 0.1241], ["C", 0.6667, 0.6667, 0.1241], ["C", 0.8333, 0.0, 0.1241], ["C", 0.6667, 0.1667, 0.1241], ["C", 0.8333, 0.5, 0.1241], ["C", 0.0, 0.8333, 0.1241], ["C", 0.0, 0.3333, 0.1241], ["Si", 0.1667, 0.6667, 0.1655], ["Si", 0.3333, 0.0, 0.1655], ["Si", 0.1667, 0.1667, 0.1655], ["Si", 0.3333, 0.5, 0.1655], ["Si", 0.5, 0.8333, 0.1655], ["Si", 0.5, 0.3333, 0.1655], ["Si", 0.6667, 0.6667, 0.1655], ["Si", 0.8333, 0.0, 0.1655], ["Si", 0.6667, 0.1667, 0.1655], ["Si", 0.8333, 0.5, 0.1655], ["Si", 0.0, 0.8333, 0.1655], ["Si", 0.0, 0.3333, 0.1655], ["C", 1.0, 0.5, 0.1791], ["C", 0.1667, 0.8333, 0.1791], ["C", 0.0, 0.0, 0.1791], ["C", 0.1667, 0.3333, 0.1791], ["C", 0.3333, 0.6667, 0.1791], ["C", 0.3333, 0.1667, 0.1791], ["C", 0.5, 0.5, 0.1791], ["C", 0.6667, 0.8333, 0.1791], ["C", 0.5, 1.0, 0.1791], ["C", 0.6667, 0.3333, 0.1791], ["C", 0.8333, 0.6667, 0.1791], ["C", 0.8333, 0.1667, 0.1791], ["Si", 1.0, 0.5, 0.2206], ["Si", 0.1667, 0.8333, 0.2206], ["Si", 0.0, 0.0, 0.2206], ["Si", 0.1667, 0.3333, 0.2206], ["Si", 0.3333, 0.6667, 0.2206], ["Si", 0.3333, 0.1667, 0.2206], ["Si", 0.5, 0.5, 0.2206], ["Si", 0.6667, 0.8333, 0.2206], ["Si", 0.5, 1.0, 0.2206], ["Si", 0.6667, 0.3333, 0.2206], ["Si", 0.8333, 0.6667, 0.2206], ["Si", 0.8333, 0.1667, 0.2206], ["C", 0.1667, 0.6667, 0.2344], ["C", 0.3333, 0.0, 0.2344], ["C", 0.1667, 0.1667, 0.2344], ["C", 0.3333, 0.5, 0.2344], ["C", 0.5, 0.8333, 0.2344], ["C", 0.5, 0.3333, 0.2344], ["C", 0.6667, 0.6667, 0.2344], ["C", 0.8333, 0.0, 0.2344], ["C", 0.6667, 0.1667, 0.2344], ["C", 0.8333, 0.5, 0.2344], ["C", 0.0, 0.8333, 0.2344], ["C", 0.0, 0.3333, 0.2344], ["H", 0.1667, 0.6667, 0.2579], ["H", 0.3333, 0.0, 0.2579], ["H", 0.1667, 0.1667, 0.2579], ["H", 0.3333, 0.5, 0.2579], ["H", 0.5, 0.8333, 0.2579], ["H", 0.5, 0.3333, 0.2579], ["H", 0.6667, 0.6667, 0.2579], ["H", 0.8333, 0.0, 0.2579], ["H", 0.6667, 0.1667, 0.2579], ["H", 0.8333, 0.5, 0.2579], ["H", 0.0, 0.8333, 0.2579], ["H", 0.0, 0.3333, 0.2579], ["O", 0.7228, 0.9355, 0.8567], ["O", 0.1658, 0.2233, 0.6916], ["O", 0.2372, 0.7299, 0.8383], ["Zr", 0.857, 0.084, 0.7842], ["Er", 0.0234, 0.9857, 0.8773], ["Zr", 0.658, 0.0612, 0.8734], ["O", 0.3114, 0.2389, 0.7476], ["O", 0.7987, 0.4894, 0.9179], ["Zr", 0.6562, 0.0081, 0.7115], ["O", 0.535, 0.5841, 0.7481], ["O", 0.7664, 0.2495, 0.7845], ["O", 0.1899, 0.5002, 0.8919], ["Zr", 0.4607, 0.659, 0.7145], ["Zr", 0.3693, 0.0487, 0.8394], ["O", 0.3965, 0.2579, 0.8296], ["O", 0.336, 0.6659, 0.9648], ["O", 0.4922, 0.0016, 0.6359], ["Zr", 0.9987, 0.6895, 0.8467], ["O", 0.1586, 0.9316, 0.8487], ["O", 0.3286, 0.1551, 0.9638], ["O", 0.0046, 0.1398, 0.9114], ["O", 0.8495, 0.2681, 0.8743], ["O", 0.3532, 0.5196, 0.6795], ["O", 0.673, 0.8381, 0.9646], ["Zr", 0.5765, 0.4441, 0.8426], ["O", 0.1811, 0.6894, 0.6884], ["O", 0.5379, 0.2014, 0.9148], ["Er", 0.355, 0.546, 0.9316], ["Zr", 0.452, 0.9131, 0.7729], ["Zr", 0.1858, 0.3142, 0.7336], ["O", 0.7973, 0.8765, 0.7679], ["O", 0.9751, 0.0004, 0.6379], ["O", 0.0217, 0.0165, 0.7967], ["O", 0.2501, 0.7936, 0.7522], ["O", 0.1856, 0.3458, 0.9627], ["O", 0.8402, 0.1638, 0.9644], ["Zr", 0.8198, 0.9811, 0.9376], ["Zr", 0.9874, 0.1657, 0.6656], ["Zr", 0.3709, 0.3425, 0.6636], ["O", 0.9995, 0.4996, 0.6369], ["O", 0.6615, 0.3354, 0.964], ["O", 0.003, 0.0181, 0.9638], ["Zr", 0.8035, 0.3154, 0.8264], ["O", 0.2102, 0.4428, 0.8233], ["Er", 0.7858, 0.2801, 0.9318], ["O", 0.1229, 0.1978, 0.8559], ["O", 0.5799, 0.6236, 0.8277], ["O", 0.9209, 0.2052, 0.8222], ["O", 0.8572, 0.6808, 0.9627], ["O", 0.9947, 0.4866, 0.7552], ["O", 0.955, 0.7494, 0.7375], ["O", 0.7514, 0.6331, 0.7783], ["Zr", 0.182, 0.5981, 0.8047], ["O", 0.3497, 0.0398, 0.6945], ["O", 0.6053, 0.1937, 0.8446], ["O", 0.6358, 0.9415, 0.7952], ["Zr", 0.1818, 0.5309, 0.664], ["O", 0.6569, 0.8245, 0.6349], ["O", 0.4762, 0.7054, 0.8913], ["O", 0.8134, 0.8401, 0.9064], ["O", 0.4892, 0.8427, 0.6882], ["O", 0.1951, 0.0267, 0.9117], ["Zr", 0.7217, 0.5813, 0.734], ["O", 0.5572, 0.8389, 0.7414], ["Zr", 0.6017, 0.7239, 0.7854], ["O", 0.2991, 0.8111, 0.9191], ["Zr", 0.3579, 0.0045, 0.9348], ["Zr", 0.5725, 0.3983, 0.9275], ["O", 0.5404, 0.0773, 0.7415], ["O", 0.0734, 0.2595, 0.7693], ["O", 0.8538, 0.508, 0.7047], ["O", 0.3732, 0.0055, 0.7988], ["Zr", 0.0857, 0.6592, 0.7293], ["Zr", 0.7794, 0.8038, 0.6626], ["O", 0.6711, 0.6835, 0.6983], ["O", 0.2588, 0.5257, 0.7311], ["O", 0.8215, 0.9954, 0.6865], ["O", 0.0005, 0.3539, 0.6845], ["Zr", 0.8016, 0.3156, 0.7429], ["O", 0.5147, 0.5025, 0.9614], ["O", 0.04, 0.7097, 0.8011], ["O", 0.5987, 0.5123, 0.8835], ["O", 0.643, 0.3699, 0.7446], ["O", 0.3599, 0.3469, 0.9163], ["O", 0.1618, 0.8378, 0.9626], ["O", 0.438, 0.947, 0.8689], ["O", 0.4961, 0.0095, 0.9648], ["Zr", 0.9887, 0.6558, 0.9349], ["O", 0.3313, 0.1817, 0.6357], ["O", 0.4993, 0.4932, 0.6349], ["O", 0.8673, 0.771, 0.8531], ["O", 0.6828, 0.3476, 0.6367], ["O", 0.3169, 0.6775, 0.6349], ["Zr", 0.9519, 0.8149, 0.7802], ["O", 0.8275, 0.1343, 0.74], ["Zr", 0.3404, 0.8954, 0.6662], ["Zr", 0.2919, 0.7247, 0.8816], ["Zr", 0.6693, 0.7407, 0.8736], ["O", 0.1658, 0.3379, 0.6369], ["O", 0.9927, 0.5021, 0.9607], ["Zr", 0.1806, 0.183, 0.9356], ["O", 0.8465, 0.1904, 0.6372], ["O", 0.5027, 0.3578, 0.6955], ["O", 0.703, 0.2123, 0.6974], ["O", 0.0065, 0.4867, 0.8365], ["O", 0.6979, 0.0501, 0.9151], ["O", 0.3883, 0.6967, 0.7883], ["O", 0.8318, 0.6852, 0.6369], ["Er", 0.1896, 0.2334, 0.81], ["Zr", 0.8201, 0.3756, 0.6689], ["O", 0.774, 0.4926, 0.832], ["Zr", 0.0665, 0.3462, 0.8622], ["Zr", 0.4489, 0.1986, 0.7246], ["O", 0.1815, 0.8488, 0.6365], ["O", 0.0593, 0.684, 0.889]]}, "structure_after_r2scan": {"lattice_angstrom": [[9.228, 5.328, 0.0], [-9.228, 5.328, 0.0], [0.0, 0.0, 45.649]], "sites_fractional": [["Si", 0.998, 0.5003, 0.6005], ["Si", 0.1676, 0.835, 0.6013], ["Si", 0.9948, 0.9972, 0.601], ["Si", 0.1652, 0.3322, 0.5998], ["Si", 0.3307, 0.6686, 0.5995], ["Si", 0.332, 0.1657, 0.6002], ["Si", 0.5003, 0.4988, 0.5999], ["Si", 0.6615, 0.8306, 0.5991], ["Si", 0.4989, 0.0007, 0.6005], ["Si", 0.6658, 0.3338, 0.6011], ["Si", 0.8324, 0.6677, 0.6009], ["Si", 0.8317, 0.1686, 0.6013], ["C", 0.1634, 0.6667, 0.5866], ["C", 0.3327, 0.0004, 0.5866], ["C", 0.163, 0.1644, 0.5872], ["C", 0.3322, 0.5003, 0.5871], ["C", 0.4976, 0.8335, 0.5863], ["C", 0.4995, 0.3321, 0.5865], ["C", 0.6659, 0.666, 0.5863], ["C", 0.8302, 0.0004, 0.5872], ["C", 0.6662, 0.1674, 0.5873], ["C", 0.8323, 0.501, 0.5873], ["C", 0.9997, 0.834, 0.5876], ["C", 0.9991, 0.3337, 0.5869], ["Si", 0.1657, 0.6666, 0.5453], ["Si", 0.3332, 0.0, 0.5454], ["Si", 0.1656, 0.1658, 0.5454], ["Si", 0.333, 0.5, 0.5453], ["Si", 0.4994, 0.8333, 0.545], ["Si", 0.5003, 0.3328, 0.5453], ["Si", 0.6666, 0.6662, 0.5451], ["Si", 0.8328, 0.0004, 0.5455], ["Si", 0.6665, 0.1667, 0.5456], ["Si", 0.8331, 0.5003, 0.5455], ["Si", 0.0002, 0.8336, 0.5456], ["Si", 0.9998, 0.3333, 0.5453], ["C", 0.1667, 0.5, 0.5315], ["C", 0.3333, 0.8333, 0.5315], ["C", 0.1667, 1.0, 0.5315], ["C", 0.3333, 0.3333, 0.5315], ["C", 0.5, 0.6667, 0.5315], ["C", 0.5, 0.1667, 0.5315], ["C", 0.6667, 0.5, 0.5315], ["C", 0.8333, 0.8333, 0.5315], ["C", 0.6667, 1.0, 0.5315], ["C", 0.8333, 0.3333, 0.5315], ["C", 0.0, 0.6667, 0.5315], ["C", 0.0, 0.1667, 0.5315], ["Si", 0.1667, 0.5, 0.49], ["Si", 0.3333, 0.8333, 0.49], ["Si", 0.1667, 1.0, 0.49], ["Si", 0.3333, 0.3333, 0.49], ["Si", 0.5, 0.6667, 0.49], ["Si", 0.5, 0.1667, 0.49], ["Si", 0.6667, 0.5, 0.49], ["Si", 0.8333, 0.8333, 0.49], ["Si", 0.6667, 1.0, 0.49], ["Si", 0.8333, 0.3333, 0.49], ["Si", 0.0, 0.6667, 0.49], ["Si", 0.0, 0.1667, 0.49], ["C", 0.1667, 0.6667, 0.4762], ["C", 0.3333, 0.0, 0.4762], ["C", 0.1667, 0.1667, 0.4762], ["C", 0.3333, 0.5, 0.4762], ["C", 0.5, 0.8333, 0.4762], ["C", 0.5, 0.3333, 0.4762], ["C", 0.6667, 0.6667, 0.4762], ["C", 0.8333, 0.0, 0.4762], ["C", 0.6667, 0.1667, 0.4762], ["C", 0.8333, 0.5, 0.4762], ["C", 0.0, 0.8333, 0.4762], ["C", 0.0, 0.3333, 0.4762], ["Si", 0.1667, 0.6667, 0.4348], ["Si", 0.3333, 0.0, 0.4348], ["Si", 0.1667, 0.1667, 0.4348], ["Si", 0.3333, 0.5, 0.4348], ["Si", 0.5, 0.8333, 0.4348], ["Si", 0.5, 0.3333, 0.4348], ["Si", 0.6667, 0.6667, 0.4348], ["Si", 0.8333, 0.0, 0.4348], ["Si", 0.6667, 0.1667, 0.4348], ["Si", 0.8333, 0.5, 0.4348], ["Si", 0.0, 0.8333, 0.4348], ["Si", 0.0, 0.3333, 0.4348], ["C", 1.0, 0.5, 0.4212], ["C", 0.1667, 0.8333, 0.4212], ["C", 0.0, 0.0, 0.4212], ["C", 0.1667, 0.3333, 0.4212], ["C", 0.3333, 0.6667, 0.4212], ["C", 0.3333, 0.1667, 0.4212], ["C", 0.5, 0.5, 0.4212], ["C", 0.6667, 0.8333, 0.4212], ["C", 0.5, 1.0, 0.4212], ["C", 0.6667, 0.3333, 0.4212], ["C", 0.8333, 0.6667, 0.4212], ["C", 0.8333, 0.1667, 0.4212], ["Si", 1.0, 0.5, 0.3797], ["Si", 0.1667, 0.8333, 0.3797], ["Si", 0.0, 0.0, 0.3797], ["Si", 0.1667, 0.3333, 0.3797], ["Si", 0.3333, 0.6667, 0.3797], ["Si", 0.3333, 0.1667, 0.3797], ["Si", 0.5, 0.5, 0.3797], ["Si", 0.6667, 0.8333, 0.3797], ["Si", 0.5, 1.0, 0.3797], ["Si", 0.6667, 0.3333, 0.3797], ["Si", 0.8333, 0.6667, 0.3797], ["Si", 0.8333, 0.1667, 0.3797], ["C", 0.1667, 0.6667, 0.3659], ["C", 0.3333, 0.0, 0.3659], ["C", 0.1667, 0.1667, 0.3659], ["C", 0.3333, 0.5, 0.3659], ["C", 0.5, 0.8333, 0.3659], ["C", 0.5, 0.3333, 0.3659], ["C", 0.6667, 0.6667, 0.3659], ["C", 0.8333, 0.0, 0.3659], ["C", 0.6667, 0.1667, 0.3659], ["C", 0.8333, 0.5, 0.3659], ["C", 0.0, 0.8333, 0.3659], ["C", 0.0, 0.3333, 0.3659], ["H", 0.1667, 0.6667, 0.3424], ["H", 0.3333, 0.0, 0.3424], ["H", 0.1667, 0.1667, 0.3424], ["H", 0.3333, 0.5, 0.3424], ["H", 0.5, 0.8333, 0.3424], ["H", 0.5, 0.3333, 0.3424], ["H", 0.6667, 0.6667, 0.3424], ["H", 0.8333, 0.0, 0.3424], ["H", 0.6667, 0.1667, 0.3424], ["H", 0.8333, 0.5, 0.3424], ["H", 0.0, 0.8333, 0.3424], ["H", 0.0, 0.3333, 0.3424], ["Si", 0.0005, 0.4993, 0.9989], ["Si", 0.1664, 0.8342, 0.0], ["Si", 0.0003, 0.0009, 0.0007], ["Si", 0.1716, 0.3358, 0.9994], ["Si", 0.3354, 0.6663, 1.0], ["Si", 0.3336, 0.1621, 0.0001], ["Si", 0.5038, 0.5, 0.9984], ["Si", 0.6662, 0.8316, 0.0007], ["Si", 0.4993, 0.998, 0.0003], ["Si", 0.666, 0.3322, 0.0003], ["Si", 0.8385, 0.669, 0.9988], ["Si", 0.8351, 0.1654, 0.0006], ["C", 0.1662, 0.666, 0.0129], ["C", 0.3334, 0.9983, 0.0143], ["C", 0.1686, 0.1673, 0.0133], ["C", 0.3373, 0.4999, 0.0135], ["C", 0.5009, 0.8331, 0.014], ["C", 0.4992, 0.3319, 0.013], ["C", 0.6692, 0.6652, 0.0128], ["C", 0.8337, 0.9993, 0.0143], ["C", 0.6678, 0.1662, 0.0135], ["C", 0.8345, 0.4998, 0.013], ["C", 0.0009, 0.8349, 0.0138], ["C", 0.003, 0.3343, 0.0127], ["Si", 0.1662, 0.6663, 0.0547], ["Si", 0.333, 0.9994, 0.0553], ["Si", 0.1672, 0.1669, 0.055], ["Si", 0.3343, 0.4997, 0.0548], ["Si", 0.5, 0.8333, 0.0551], ["Si", 0.4995, 0.3332, 0.0548], ["Si", 0.667, 0.6659, 0.0546], ["Si", 0.8332, 0.9997, 0.0554], ["Si", 0.6667, 0.1663, 0.055], ["Si", 0.8338, 0.5002, 0.0547], ["Si", 0.9999, 0.8335, 0.0551], ["Si", 0.0008, 0.334, 0.0547], ["C", 0.1667, 0.5, 0.0688], ["C", 0.3333, 0.8333, 0.0688], ["C", 0.1667, 1.0, 0.0688], ["C", 0.3333, 0.3333, 0.0688], ["C", 0.5, 0.6667, 0.0688], ["C", 0.5, 0.1667, 0.0688], ["C", 0.6667, 0.5, 0.0688], ["C", 0.8333, 0.8333, 0.0688], ["C", 0.6667, 1.0, 0.0688], ["C", 0.8333, 0.3333, 0.0688], ["C", 0.0, 0.6667, 0.0688], ["C", 0.0, 0.1667, 0.0688], ["Si", 0.1667, 0.5, 0.1103], ["Si", 0.3333, 0.8333, 0.1103], ["Si", 0.1667, 1.0, 0.1103], ["Si", 0.3333, 0.3333, 0.1103], ["Si", 0.5, 0.6667, 0.1103], ["Si", 0.5, 0.1667, 0.1103], ["Si", 0.6667, 0.5, 0.1103], ["Si", 0.8333, 0.8333, 0.1103], ["Si", 0.6667, 1.0, 0.1103], ["Si", 0.8333, 0.3333, 0.1103], ["Si", 0.0, 0.6667, 0.1103], ["Si", 0.0, 0.1667, 0.1103], ["C", 0.1667, 0.6667, 0.1241], ["C", 0.3333, 0.0, 0.1241], ["C", 0.1667, 0.1667, 0.1241], ["C", 0.3333, 0.5, 0.1241], ["C", 0.5, 0.8333, 0.1241], ["C", 0.5, 0.3333, 0.1241], ["C", 0.6667, 0.6667, 0.1241], ["C", 0.8333, 0.0, 0.1241], ["C", 0.6667, 0.1667, 0.1241], ["C", 0.8333, 0.5, 0.1241], ["C", 0.0, 0.8333, 0.1241], ["C", 0.0, 0.3333, 0.1241], ["Si", 0.1667, 0.6667, 0.1655], ["Si", 0.3333, 0.0, 0.1655], ["Si", 0.1667, 0.1667, 0.1655], ["Si", 0.3333, 0.5, 0.1655], ["Si", 0.5, 0.8333, 0.1655], ["Si", 0.5, 0.3333, 0.1655], ["Si", 0.6667, 0.6667, 0.1655], ["Si", 0.8333, 0.0, 0.1655], ["Si", 0.6667, 0.1667, 0.1655], ["Si", 0.8333, 0.5, 0.1655], ["Si", 0.0, 0.8333, 0.1655], ["Si", 0.0, 0.3333, 0.1655], ["C", 1.0, 0.5, 0.1791], ["C", 0.1667, 0.8333, 0.1791], ["C", 0.0, 0.0, 0.1791], ["C", 0.1667, 0.3333, 0.1791], ["C", 0.3333, 0.6667, 0.1791], ["C", 0.3333, 0.1667, 0.1791], ["C", 0.5, 0.5, 0.1791], ["C", 0.6667, 0.8333, 0.1791], ["C", 0.5, 1.0, 0.1791], ["C", 0.6667, 0.3333, 0.1791], ["C", 0.8333, 0.6667, 0.1791], ["C", 0.8333, 0.1667, 0.1791], ["Si", 1.0, 0.5, 0.2206], ["Si", 0.1667, 0.8333, 0.2206], ["Si", 0.0, 0.0, 0.2206], ["Si", 0.1667, 0.3333, 0.2206], ["Si", 0.3333, 0.6667, 0.2206], ["Si", 0.3333, 0.1667, 0.2206], ["Si", 0.5, 0.5, 0.2206], ["Si", 0.6667, 0.8333, 0.2206], ["Si", 0.5, 1.0, 0.2206], ["Si", 0.6667, 0.3333, 0.2206], ["Si", 0.8333, 0.6667, 0.2206], ["Si", 0.8333, 0.1667, 0.2206], ["C", 0.1667, 0.6667, 0.2344], ["C", 0.3333, 0.0, 0.2344], ["C", 0.1667, 0.1667, 0.2344], ["C", 0.3333, 0.5, 0.2344], ["C", 0.5, 0.8333, 0.2344], ["C", 0.5, 0.3333, 0.2344], ["C", 0.6667, 0.6667, 0.2344], ["C", 0.8333, 0.0, 0.2344], ["C", 0.6667, 0.1667, 0.2344], ["C", 0.8333, 0.5, 0.2344], ["C", 0.0, 0.8333, 0.2344], ["C", 0.0, 0.3333, 0.2344], ["H", 0.1667, 0.6667, 0.2579], ["H", 0.3333, 0.0, 0.2579], ["H", 0.1667, 0.1667, 0.2579], ["H", 0.3333, 0.5, 0.2579], ["H", 0.5, 0.8333, 0.2579], ["H", 0.5, 0.3333, 0.2579], ["H", 0.6667, 0.6667, 0.2579], ["H", 0.8333, 0.0, 0.2579], ["H", 0.6667, 0.1667, 0.2579], ["H", 0.8333, 0.5, 0.2579], ["H", 0.0, 0.8333, 0.2579], ["H", 0.0, 0.3333, 0.2579], ["O", 0.6808, 0.9106, 0.8572], ["O", 0.1637, 0.2084, 0.6913], ["O", 0.2393, 0.7147, 0.8403], ["Zr", 0.8559, 0.0661, 0.7846], ["Er", 0.0165, 0.9664, 0.8787], ["Zr", 0.636, 0.0458, 0.8762], ["O", 0.3126, 0.2122, 0.7468], ["O", 0.7969, 0.4821, 0.9188], ["Zr", 0.6543, 0.9902, 0.7121], ["O", 0.537, 0.5658, 0.7482], ["O", 0.7697, 0.2338, 0.7852], ["O", 0.1767, 0.4792, 0.8942], ["Zr", 0.4608, 0.6401, 0.7144], ["Zr", 0.355, 0.0282, 0.8411], ["O", 0.3825, 0.235, 0.8314], ["O", 0.3388, 0.6592, 0.9651], ["O", 0.4945, 0.9953, 0.6361], ["Zr", 0.9808, 0.6666, 0.8472], ["O", 0.145, 0.9095, 0.8498], ["O", 0.3252, 0.1446, 0.9636], ["O", 0.0012, 0.1308, 0.9113], ["O", 0.8381, 0.2466, 0.8743], ["O", 0.3465, 0.5044, 0.6799], ["O", 0.6734, 0.8357, 0.9651], ["Zr", 0.5651, 0.427, 0.843], ["O", 0.1873, 0.6733, 0.6895], ["O", 0.5385, 0.1959, 0.9154], ["Er", 0.348, 0.531, 0.9329], ["Zr", 0.4481, 0.8932, 0.7737], ["Zr", 0.1868, 0.2898, 0.7343], ["O", 0.7986, 0.8601, 0.7678], ["O", 0.974, 0.9922, 0.6377], ["O", 0.0151, 0.9943, 0.7988], ["O", 0.2437, 0.7682, 0.7544], ["O", 0.1846, 0.3378, 0.9631], ["O", 0.8378, 0.1614, 0.9646], ["Zr", 0.8162, 0.9768, 0.9378], ["Zr", 0.9862, 0.1528, 0.6655], ["Zr", 0.3719, 0.3338, 0.6633], ["O", 0.9969, 0.4919, 0.6372], ["O", 0.6592, 0.3285, 0.9644], ["O", 0.9992, 0.0146, 0.9643], ["Zr", 0.798, 0.2925, 0.8277], ["O", 0.2038, 0.4224, 0.8255], ["Er", 0.7793, 0.2745, 0.9327], ["O", 0.1142, 0.1748, 0.8576], ["O", 0.575, 0.6074, 0.8278], ["O", 0.9197, 0.1851, 0.8232], ["O", 0.8617, 0.6766, 0.9631], ["O", 0.9964, 0.4674, 0.7551], ["O", 0.954, 0.7297, 0.7379], ["O", 0.7513, 0.6162, 0.7789], ["Zr", 0.1813, 0.5825, 0.8067], ["O", 0.3542, 0.018, 0.6948], ["O", 0.5935, 0.165, 0.8444], ["O", 0.6345, 0.9224, 0.7951], ["Zr", 0.1773, 0.5161, 0.6632], ["O", 0.6551, 0.8193, 0.6351], ["O", 0.4621, 0.6892, 0.8942], ["O", 0.8027, 0.8352, 0.9057], ["O", 0.4933, 0.826, 0.6884], ["O", 0.183, 0.0086, 0.9126], ["Zr", 0.7218, 0.5638, 0.7339], ["O", 0.5535, 0.8172, 0.7421], ["Zr", 0.6002, 0.7076, 0.7848], ["O", 0.2533, 0.7719, 0.9224], ["Zr", 0.3467, 0.9838, 0.9342], ["Zr", 0.5712, 0.391, 0.9278], ["O", 0.5404, 0.0587, 0.7427], ["O", 0.0741, 0.2344, 0.7703], ["O", 0.8556, 0.489, 0.705], ["O", 0.3687, 0.9768, 0.8015], ["Zr", 0.0839, 0.6403, 0.7293], ["Zr", 0.774, 0.7918, 0.6624], ["O", 0.671, 0.668, 0.6985], ["O", 0.2658, 0.5007, 0.7333], ["O", 0.8229, 0.9832, 0.6871], ["O", 0.999, 0.3412, 0.6843], ["Zr", 0.8033, 0.2979, 0.7433], ["O", 0.5111, 0.4966, 0.9616], ["O", 0.0344, 0.6902, 0.8027], ["O", 0.5882, 0.4992, 0.8834], ["O", 0.6451, 0.3532, 0.7449], ["O", 0.3553, 0.3355, 0.9172], ["O", 0.1606, 0.838, 0.964], ["O", 0.4115, 0.9404, 0.8777], ["O", 0.4854, 0.9968, 0.9646], ["Zr", 0.9963, 0.6521, 0.9355], ["O", 0.3301, 0.1736, 0.6358], ["O", 0.5001, 0.4893, 0.6355], ["O", 0.8548, 0.7543, 0.8547], ["O", 0.6792, 0.3395, 0.6371], ["O", 0.3177, 0.6721, 0.6355], ["Zr", 0.9508, 0.7972, 0.7804], ["O", 0.827, 0.1159, 0.7405], ["Zr", 0.3425, 0.8776, 0.665], ["Zr", 0.2752, 0.7029, 0.884], ["Zr", 0.6556, 0.7269, 0.8737], ["O", 0.1642, 0.329, 0.6369], ["O", 0.9928, 0.4972, 0.9616], ["Zr", 0.1768, 0.1734, 0.936], ["O", 0.8435, 0.1834, 0.6378], ["O", 0.501, 0.3436, 0.6954], ["O", 0.6989, 0.1945, 0.6982], ["O", 0.9997, 0.4669, 0.8377], ["O", 0.6924, 0.0458, 0.9171], ["O", 0.387, 0.6784, 0.7904], ["O", 0.831, 0.6787, 0.637], ["Er", 0.1763, 0.2117, 0.8125], ["Zr", 0.8154, 0.3569, 0.6684], ["O", 0.7631, 0.4679, 0.8346], ["Zr", 0.0568, 0.3238, 0.8642], ["Zr", 0.4538, 0.1807, 0.7236], ["O", 0.1813, 0.8404, 0.6369], ["O", 0.045, 0.6615, 0.8882]]}, "definitions": "The barrier for holes is the channel's valence edge less the insulator's, and that for electrons is the insulator's conduction edge less the channel's. By our own rule, the glass's valence edge passes over one filled level for every 20 anions, which in oxides usually puts it 0.2 to 0.7 eV under the highest, and with nitrogen can put it further. Its conduction edge passes over up to as many empty levels that are spread over fewer than ten atoms.", "run_times": ["r²SCAN and HSE06 on the channel's crystal in our DFT code (8 atoms): 8 s on 16 vCPUs (Intel Xeon).", "melt, quench and vibrations of the glass with PET-MAD, 6 runs (103 atoms): 2,285 to 2,476 s each on 4 vCPUs (AMD EPYC).", "r²SCAN relaxation of the glass in our DFT code, 6 runs (103 atoms): 302 to 1,000 s each on 16 vCPUs (AMD EPYC, Intel Xeon).", "levels of the glass in our DFT code, once with HSE06 and twice with dielectric-dependent PBE0, 6 runs (103 atoms): 288 to 442 s each on 16 vCPUs (AMD EPYC, Intel Xeon).", "melt and quench of the insulator on the channel with PET-MAD, 10 runs (283 atoms): 792 to 1,653 s each on 16 vCPUs (AMD EPYC, Intel Xeon).", "r²SCAN relaxation of the stack in our DFT code, 10 runs (379 atoms): 238 to 551 s each on 16 vCPUs (AMD EPYC)."]}